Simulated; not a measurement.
{"step": "NbH* → Nb* + H*", "face": "NbSi₂(10-12)", "about": "Part of a network of reactions for the thermal atomic layer deposition of NbSi2 on itself. The slab was cut from the crystal at rev-vdW-DF2's lattice (a = 4.810, c = 6.607 Å), and is 7.6 Å thick, with its lowest 52% of atoms held and Si outermost. In rev-vdW-DF2 it had the lowest surface energy, by only 1 to 3%, of 24 endings of 6 low-index faces that aren't polar, each in its smallest cell, at chemical potentials midway between those of the film's equilibria with its two neighbouring solids. In rev-vdW-DF2's tests of this slab with Cl, CO and an adatom, a finer k-mesh than the energies' moved an energy of adsorption by up to 0.006 eV (0.5%), a wider cell (where the site was the same) by 0.01 eV (1.0%), and more held layers by 0.03 eV (2.5%), where the percentages are of those energies' mean size.", "method": "Plane-wave PAW DFT in our DFT code. rev-vdW-DF2 made the structures and vibrations, from starts that learned potentials proposed, and r²SCAN+rVV10, optB88-vdW and RPBE are single points on those structures. optB88-vdW is close kin to rev-vdW-DF2, so their agreement shows little, and RPBE has no dispersion, so it binds large fragments too weakly. A star marks what is adsorbed. Each fragment is alone in its cell on a clean face, where a film that grows is crowded and rough. Energies are electronic, with no zero-point energy unless they say so. The slab is Nb27Si60, with its lowest 45 atoms held, in a cell of 1.53 nm² by 22.5 Å, with a dipole correction. Its k-mesh is 2×2 shifted for structures and 3×3 shifted for energies, which are extrapolated from a Gaussian smearing of 0.2 eV. Each energy had a search for lower electronic states. rev-vdW-DF2's also tested for a magnet, and the other methods have spin only where it found one. Wavenumbers are with the slab held still, so by the reduced mass the stretch of a bond to one of its atoms is too low, by up to about half where that atom is much the lighter. Reactants and products are each at their lowest found, and apart, from runs that aren't among those timed here. Atoms count as bonded within 1.22 times the sum of their covalent radii plus 0.1 Å, and hollows of different stacking aren't told apart.", "search": "The learned potential PET-MAD began 18 scans and 40 guesses with the bonds half made, and refined the lowest, which it also tried at 24 other places. Another learned potential climbed from 32 copies of the lowest tops. DFT tried 4 of the lowest paths, and a lower one may exist. Moves between sites and conformers are taken to be faster than the step. One calculator jumped between all these structures, which is the likely cause of any warning on its trajectory's energy.", "known_errors": ["Against 15 barriers of small molecules on Ru, Rh, Ir and NiAl, derived from measurements (three are those of functionals that match molecular beams, one of them RPBE), the mean absolute error was 0.41 eV (46% of the mean size) in rev-vdW-DF2, 0.50 (55%) in r²SCAN+rVV10, 0.35 (39%) in optB88-vdW and 0.16 (18%) in RPBE. On average rev-vdW-DF2 put the 7 from the gas 0.56 eV (77%) too low, the 5 splittings on the surface 0.29 eV (31%) too low and the 3 recombinations 0.28 eV (22%) too high. In rev-vdW-DF2, 29 differences between them of over 0.2 eV (0.87 on average) were 58% off, and 86% had the right sign. So rev-vdW-DF2 missed our pass mark (0.2 eV and 25%, with differences under 50% off and 85% right in sign). RPBE met it. Trends between faces are barely tested. No measured case had a halogen, a precursor or a large ligand, or was on Mo or a silicide.", "In all 26 whole reactions that were checked against tabulated enthalpies (of metal halides, carbonyls and RuO₄), all four methods put the way from the gaseous precursor to the film too far uphill, by a mean 1.6 to 1.9 eV a molecule (47% to 57% of the mean size). Their spread doesn't show this error, and how it's shared among the steps is unknown.", "A random 162 steps were searched again on PET-MAD alone, about three times as hard and from another seed. In rev-vdW-DF2 its top was over 0.1 eV lower (about 14% of a typical barrier) in 24, and that much higher in 11. Only 10 of the lower ones were converged saddles that lead to the products, and those were at most 0.5 eV lower.", "As a test of the program alone, VASP made r²SCAN+rVV10 single points on the same structures for 1099 steps of smaller fragments without spin. Its barriers differed from our DFT code's by a mean 0.004 eV (0.6% of their mean size), and by at most 0.03."], "outcome": "The top is a saddle that was converged on DFT's forces, with a negative curvature along its mode. DFT relaxations from its two sides gave the structures before and after it. Those could stop at 0.05 eV/Å, so either may be a shelf and no true minimum.", "top_above_the_reactants_eV": {"rev-vdW-DF2": 0.44, "r²SCAN+rVV10": 0.4, "optB88-vdW": 0.5, "RPBE": 0.28, "range": "0.22 eV, 54% of their mean size (0.10 eV without RPBE)"}, "reaction_energy_eV": {"rev-vdW-DF2": -0.08, "r²SCAN+rVV10": -0.39, "optB88-vdW": -0.04, "RPBE": -0.18, "range": "0.35 eV, 203% of their mean size (0.35 eV without RPBE)", "signs": "agree"}, "rates": {"about": "By transition-state theory, at kT/h over the highest in free energy of the top and the two sides, with no tunnelling, diffusion or count of equivalent paths. Where two fragments meet, a constant is per site, and is to be multiplied by both coverages. The adsorbate's atoms vibrate harmonically on a rigid slab, with imaginary modes and those under 50 cm⁻¹ raised to that, which understates the entropy of what is loosely bound.", "°C": [200, 300, 400], "forward": {"rev-vdW-DF2_zero_point_change_to_the_top_eV": -0.04, "rev-vdW-DF2_prefactor_over_the_top_at_300_°C_per_s": "8.4e+12", "log10_rate_constant_per_s": {"rev-vdW-DF2": [8.5, 9.3, 9.9], "r²SCAN+rVV10": [9.0, 9.8, 10.3], "optB88-vdW": [7.9, 8.8, 9.5], "RPBE": [10.3, 10.8, 11.1], "range": [2.4, 2.0, 1.6], "range_without_RPBE": [1.1, 1.0, 0.8]}}, "backward": {"rev-vdW-DF2_zero_point_change_to_the_top_eV": -0.05, "rev-vdW-DF2_prefactor_over_the_top_at_300_°C_per_s": "1.0e+13", "log10_rate_constant_per_s": {"rev-vdW-DF2": [8.0, 8.9, 9.6], "r²SCAN+rVV10": [5.1, 6.6, 7.6], "optB88-vdW": [7.8, 8.7, 9.4], "RPBE": [8.6, 9.4, 10.0], "range": [3.5, 2.8, 2.4], "range_without_RPBE": [2.9, 2.3, 2.0]}}}, "in_rev-vdW-DF2": {"apart": {"NbH*": "Nb to 3 Nb and 3 Si; H to 2 Nb", "Nb*": "Nb to 3 Nb and 6 Si", "H*": "H to 1 Nb and 1 Si"}, "along_the_path": {"before": {"eV_against_the_top_on_the_structures_mesh": -0.35, "parting_Nb1–H2_Å": 1.92, "bonded": "Nb to 2 Nb and 5 Si; H to 1 Nb"}, "top": {"eV_against_the_top_on_the_structures_mesh": 0.0, "parting_Nb1–H2_Å": 2.67, "bonded": "Nb to 2 Nb and 5 Si; H to 1 Nb and 1 Si"}, "after": {"eV_against_the_top_on_the_structures_mesh": -0.06, "parting_Nb1–H2_Å": 3.33, "bonded": "Nb to 2 Nb and 5 Si; H to 1 Nb and 1 Si"}}, "at_the_top": {"bonds_to_the_slab_Å": {"Nb1–Si(s)": [2.46, 2.58, 2.62, 2.64, 2.68], "Nb1–Nb(s)": [3.04, 3.18], "H2–Si(s)": [1.68], "H2–Nb(s)": [2.03]}, "bader_charge_e": 0.06, "bader_charges_e": {"Nb1": 0.62, "H2": -0.57}, "work_function_eV": {"clean": 4.98, "with_it": 4.52}, "d_band_centre_of_the_bonded_atoms_when_clean_eV": 0.64, "largest_move_of_a_slab_atom_Å": 0.33, "wavenumbers_cm-1": "318i 131 173 212 876 1226", "structure_Å": "Nb1 0.00 0.00 0.81; H2 -0.66 2.58 0.89; Si(s) -0.15 0.16 -1.65; Nb(s) -2.54 -0.76 -0.68; Nb(s) 0.59 2.74 -0.70; Si(s) 1.67 -1.39 -0.66; Si(s) -0.70 -2.46 0.01; Si(s) 2.32 0.96 0.01; Si(s) -1.81 1.68 0.08"}}, "notes_on_the_results": {"doubts": ["NbH* moves an atom of the slab by 1.43 Å, so it doesn't simply lie on the face as that was cut.", "Nb* moves an atom of the slab by 0.81 Å, so it doesn't simply lie on the face as that was cut."]}, "run_times": ["a search for a fragment's poses with the learned potential PET-MAD (89 atoms): 159 s on 16 vCPUs (Intel Xeon).", "a search for a step's saddles with the learned potential PET-MAD (89 atoms): 430 s on 16 vCPUs (AMD EPYC).", "rev-vdW-DF2 search for a saddle and its ends in our DFT code, with the learned potential PET-MAD choosing the steps, 2 runs (89 atoms): 564 to 899 s each on 16 vCPUs (AMD EPYC, Intel Xeon).", "rev-vdW-DF2 relaxation of a slab in our DFT code (87 atoms): 33 s on 16 vCPUs (AMD EPYC).", "rev-vdW-DF2 single point on a slab in our DFT code, with a search for lower electronic states, 3 runs (87 to 89 atoms): 16 to 405 s each on 16 vCPUs (AMD EPYC, Intel Xeon).", "r²SCAN+rVV10 single point on a slab in our DFT code, with a search for lower electronic states, 2 runs (87 to 89 atoms): 100 to 126 s each on 16 vCPUs (AMD EPYC).", "optB88-vdW single point on a slab in our DFT code, with a search for lower electronic states, 2 runs (87 to 89 atoms): 36 to 367 s each on 16 vCPUs (AMD EPYC, Intel Xeon).", "RPBE single point on a slab in our DFT code, with a search for lower electronic states, 2 runs (87 to 89 atoms): 31 to 40 s each on 16 vCPUs (AMD EPYC).", "searches for saddles and their ends with a learned potential, and not DFT (89 atoms): 14 s on one shared H100.", "rev-vdW-DF2 force constants of an adsorbate by finite differences in our DFT code (89 atoms): 146 s on 16 vCPUs (AMD EPYC)."]}